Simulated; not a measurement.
{"formula": "Mn3FeP2", "space_group": "Pmc2_1", "property": "electric field gradients and quadrupole couplings", "method": {"name": "r²SCAN", "program": "dft", "known_error": "In our tests on 74 crystals, none a known magnet or with a U, 83 quadrupole couplings lay typically 10% from the measured ones, but small ones can be far off, and in four salts with nearly degenerate d orbitals Fe's Mössbauer splittings were mostly 1.6 to 3 times too large."}, "notes": ["The gradients are for atoms at rest. Vzz is the tensor's principal value of largest size. A coupling is the size of eQVzz/h, for the isotope's tabulated quadrupole moment Q (Stone, IAEA, INDC(NDS)-0833, 2021). A site's number counts its element's sites in the structure's order.", "The gradients are those of the magnetic state, whose order, uneven filling of the orbitals or slight distortion can give a site a gradient or an asymmetry that the structure's symmetry forbids. Where it makes a site's atoms differ, the largest is given. An NQR line leaves out the hyperfine field of that order, which would split it.", "The remaining notes are on the crystal's structure and ground state.", "r²SCAN puts the magnetic metals Cr, Fe and Co too low in energy beside many of their compounds, so one that has been made can seem unstable, most of all where that element is among its competing phases.", "r²SCAN can give a metal moments that are too large, or that the real one lacks, and can choose the wrong order.", "r²SCAN's large moments on Mn made several metals' volumes over 5% too large in our tests."], "caution": "Some of these results are doubtful; see the notes after them.", "values": {"sites": {"Mn1": {"Vzz_1e21_V_per_m2": -1.4, "asymmetry": 0.62, "Vzz_axis": "at 84° to its shortest bond (to P)", "isotope": "55Mn", "quadrupole_coupling_size_MHz": 11.2, "highest_NQR_line_MHz": 3.14}, "Mn2": {"Vzz_1e21_V_per_m2": -1.09, "asymmetry": 0.22, "Vzz_axis": "at 79° to its shortest bond (to P)", "isotope": "55Mn", "quadrupole_coupling_size_MHz": 8.72, "highest_NQR_line_MHz": 2.59}, "Mn3": {"Vzz_1e21_V_per_m2": -2.57, "asymmetry": 0.03, "Vzz_axis": "towards a neighbouring P", "isotope": "55Mn", "quadrupole_coupling_size_MHz": 20.5, "highest_NQR_line_MHz": 6.16}, "Fe": {"Vzz_1e21_V_per_m2": -3.46, "asymmetry": 0.15}, "P1": {"Vzz_1e21_V_per_m2": -2.23, "asymmetry": 0.61}, "P2": {"Vzz_1e21_V_per_m2": 3.79, "asymmetry": 0.41}}}, "structure": {"cell": {"a": 3.406, "b": 7.067, "c": 6.045}, "sites": [["Mn", "2a", 0, 0.0893, 0], ["Mn", "2a", 0, 0.3067, 0.4073], ["Mn", "2b", 0.5, 0.4189, 0.076], ["Fe", "2b", 0.5, 0.1868, 0.6858], ["P", "2a", 0, 0.3889, 0.7837], ["P", "2b", 0.5, 0.1177, 0.2953]], "relaxed_in": "r²SCAN", "starting_structure": "a guess, made by putting other elements into another crystal's structure, and relaxing or resizing it with learned potentials"}, "ground_state": {"method": "r²SCAN", "program": "dft", "energy_above_hull_meV_per_atom": 24, "magnetic_order": "antiferromagnetic"}, "notes_on_the_results": {"notes": ["By Löwdin's projections, Mn1's d orbitals hold 5.76 electrons, and dxy + dx²−y² − (dxz + dyz)/2 − dz² is −0.04, with z along the axis of Vzz; Mn2's d orbitals hold 6.04 electrons, and dxy + dx²−y² − (dxz + dyz)/2 − dz² is −0.03, with z along the axis of Vzz; Mn3's d orbitals hold 5.80 electrons, and dxy + dx²−y² − (dxz + dyz)/2 − dz² is −0.09, with z along the axis of Vzz. These counts move charge from anions to cations, so they compare only between sites with like neighbours, and to about 0.03 electron. A positive imbalance makes Vzz more positive, but uneven p orbitals, which aren't counted, often outweigh it.", "At Fe, P1 and P2, a coarser mesh of k-points may change the gradient by up to a quarter, or by 0.04 × 10²¹ V/m² where it is small."]}, "run_times": {"this_property": ["r²SCAN single point with electric field gradients, 2 runs (24 atoms, spin-polarised): 92 s (330 k-points) and 4.5 min (672 k-points) on 16 vCPUs (AMD EPYC).", "r²SCAN single point (24 atoms, 330 k-points, spin-polarised): 2.2 min on 16 vCPUs (AMD EPYC).", "Together these used 2.2 vCPU-hours."]}}